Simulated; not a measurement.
{"formula": "K4(H2P2O7)2·H2O", "space_group": "C2/c", "property": "Bader charges", "method": {"name": "r²SCAN, with Bader's analysis of the density", "program": "our DFT code", "known_error": "In our tests on over 100 crystals, our DFT code's and VASP's mean charges of an element differed by 0.01 e in the median, and by about 0.3 e at most, in perchlorates, where our DFT code's match a calculation with all the electrons."}, "notes": ["Sites are numbered by element in the order of the structure's list, and are given only where an element's atoms differ by 0.05 e or more.", "A Bader charge is not an oxidation state: in a salt it's usually smaller, and in an alloy it also counts how the atoms share the space.", "Our own script averages the atoms' charges, and gives any maximum of the density on a bond between two like atoms of a non-metal or metalloid to those atoms.", "The remaining notes are on the crystal's structure and ground state.", "The gap in r²SCAN is typically 20 to 30% too narrow, by our tests."], "structure": {"cell": {"a": 18.031, "b": 6.925, "c": 14.262, "beta": 121.07}, "sites": [["K", "8f", 0.0164, 0.2233, 0.3961], ["K", "8f", 0.2232, 0.4079, 0.3711], ["H", "8f", 0.0494, 0.4122, 0.7868], ["H", "8f", 0.0911, 0.2983, 0.65], ["H", "8f", 0.1461, 0.2398, 0.9665], ["P", "8f", 0.1409, 0.0937, 0.7846], ["P", "8f", 0.1697, 0.4456, 0.0939], ["O", "4e", 0, 0.5009, 0.25], ["O", "8f", 0.0828, 0.1565, 0.6608], ["O", "8f", 0.1112, 0.4856, 0.1377], ["O", "8f", 0.1142, 0.1009, 0.3003], ["O", "8f", 0.148, 0.2394, 0.0389], ["O", "8f", 0.1444, 0.2548, 0.8581], ["O", "8f", 0.1751, 0.4044, 0.5224], ["O", "8f", 0.2354, 0.0826, 0.7962]], "relaxed_in": "r²SCAN", "starting_structure": "a calculated one from the Materials Project"}, "values": {"mean_charges_e": {"K": 0.9, "H": 0.65, "P": 3.85, "O": -1.53}, "charges_of_unlike_sites_e": {"H1": 0.61, "H2": 0.66, "H3": 0.67, "O1": -1.25, "O2": -1.48, "O3": -1.55, "O4": -1.56, "O5": -1.49, "O6": -1.55, "O7": -1.57, "O8": -1.61}, "mean_basin_volumes_Å3": {"K": 20.4, "H": 1.5, "P": 3.0, "O": 18.3}}, "ground_state": {"method": "r²SCAN", "program": "our DFT code", "energy_above_hull_meV_per_atom": 14, "magnetic_order": "none"}, "run_times": {"this_property": ["Our DFT code, r²SCAN single point with Bader charges (58 atoms, 60 k-points): 42 s on 16 vCPUs (AMD EPYC)."]}}